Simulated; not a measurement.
{"formula": "Cs2Ag2PaTe4", "space_group": "C2/m", "property": "electric field gradients and quadrupole couplings", "method": {"name": "r²SCAN+rVV10", "program": "dft", "known_error": "In our tests on 74 crystals, none a known magnet or with a U, 83 quadrupole couplings lay typically 10% from the measured ones, but small ones can be far off, and in four salts with nearly degenerate d orbitals Fe's Mössbauer splittings were mostly 1.6 to 3 times too large."}, "notes": ["The gradients are for atoms at rest. Vzz is the tensor's principal value of largest size. A coupling is the size of eQVzz/h, for the isotope's tabulated quadrupole moment Q (Stone, IAEA, INDC(NDS)-0833, 2021). A site's number counts its element's sites in the structure's order.", "Spin–orbit coupling is left out, which can move the gradients at and beside Pa and Te. In our tests it moved some heavy elements' by next to nothing, and Bi's in Bi₂Se₃ by over half.", "The gradients are those of the magnetic state, whose order, uneven filling of the orbitals or slight distortion can give a site a gradient or an asymmetry that the structure's symmetry forbids. Where it makes a site's atoms differ, the largest is given. An NQR line leaves out the hyperfine field of that order, which would split it.", "The remaining notes are on the crystal's structure and ground state.", "Few compounds of Pa have been made, so a missing competing phase is likelier than usual.", "A partly filled 5f shell has several states in r²SCAN, and a calculation can end in one that is up to 0.1 eV per atom above the lowest, with another gap and another ranking of the magnetic orders.", "With moments on an open 5f shell, the gap in r²SCAN+rVV10 was typically one to two thirds of HSE06's in our tests, both without spin–orbit coupling, which may narrow them.", "With spin–orbit coupling a gap in r²SCAN+rVV10 is usually too narrow, so it needn't be nearer the real one than the gap without.", "r²SCAN+rVV10 can choose the wrong magnetic order, or give one to a crystal that really has none."], "caution": "Some of these results are doubtful; see the notes after them.", "structure": {"cell": {"a": 16.547, "b": 4.557, "c": 8.921, "beta": 108.77}, "sites": [["Cs", "4i", 0.1352, 0, 0.5688], ["Ag", "4i", 0.3163, 0, 0.0139], ["Pa", "2a", 0, 0, 0], ["Te", "4i", 0.1933, 0, 0.1827], ["Te", "4i", 0.4849, 0, 0.2297]], "relaxed_in": "r²SCAN+rVV10", "starting_structure": "a calculated one from the Alexandria database"}, "values": {"sites": {"Cs": {"Vzz_1e21_V_per_m2": -4.7, "asymmetry": 0.09, "Vzz_axis": "at 55° to its shortest bond (to Te)", "isotope": "133Cs", "quadrupole_coupling_size_MHz": 0.39, "highest_NQR_line_MHz": 0.084}, "Ag": {"Vzz_1e21_V_per_m2": 1.42, "asymmetry": 0.95}, "Pa": {"Vzz_1e21_V_per_m2": null}, "Te1": {"Vzz_1e21_V_per_m2": -14.9, "asymmetry": 0.81}, "Te2": {"Vzz_1e21_V_per_m2": 10.2, "asymmetry": 0.33}}}, "ground_state": {"method": "r²SCAN+rVV10", "program": "dft", "energy_above_hull_meV_per_atom": 0, "magnetic_order": "antiferromagnetic"}, "notes_on_the_results": {"notes": ["In 10²¹ V/m², Vzz comes out as −11.4 (asymmetry 0.67) at Pa. That isn't given as a value, since the f shell may be partly filled, and this calculation can't be relied on for which of its orbitals are filled.", "Where the asymmetry is near 1, Vzz's sign and axis say little.", "The remaining notes are on the crystal's structure and ground state.", "The ground state's moments on protactinium are the spins alone, without the orbital moments that spin–orbit coupling brings. The real moments on protactinium, and their order, may be quite different, or they may vanish.", "The ground state's band edges weren't searched for again with spin–orbit coupling, so its gap with that may be too wide."]}, "run_times": {"this_property": ["r²SCAN+rVV10 single point with electric field gradients (18 atoms, 64 k-points, spin-polarised): 12 min on 32 vCPUs (Intel Xeon)."]}}